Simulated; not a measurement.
{"formula": "Co2Si", "space_group": "Pnma", "property": "shifts of the vibrations at Γ with pressure", "method": {"name": "harmonic modes at Γ, from force constants by displacements in r²SCAN, in cells with 2% less and more volume, with the shape and atoms relaxed, in the same magnetic order", "program": "The DFT code, with our own scripts for the modes and their slopes", "known_error": "In our only test on a metal, Sb, the slope was nearly twice the measured one, while in 14 insulators without moments, half of 62 measured slopes, all under 10 cm⁻¹ per GPa, were met within 0.4."}, "notes": ["A Grüneisen parameter is −d ln ν/d ln V, and a slope is that times the frequency over the bulk modulus, both at zero pressure and 0 K.", "In our tests, two codes' Grüneisen parameters differed by up to 0.15 for lines above 170 cm⁻¹, and mostly by up to 0.4 for those from 90 to 150, and none under 90 was compared. For a line near 90 cm⁻¹ that pressure softens fast, they were −5.9 and −4.4.", "The k-points can move a metal's low modes far: in our tests a denser mesh raised one by half in one metal, and made a large imaginary one real in another.", "The remaining notes are on the crystal's structure and ground state.", "r²SCAN puts the magnetic metals Cr, Fe and Co too low in energy beside many of their compounds, so one that has been made can seem unstable, most of all where that element is among its competing phases.", "r²SCAN can give a metal moments that are too large, or that the real one lacks, and can choose the wrong order."], "caution": "Some of these results are doubtful; see the notes after them.", "values": {"highest_mode_slope_cm-1_per_GPa": 3.1, "highest_mode_gruneisen_parameter": 1.67, "least_gruneisen_parameter_of_modes_from_50_cm-1": 1.2, "modes": [{"frequency_cm-1": 124, "symmetry": "B1u", "allowed_in": "infrared", "gruneisen_parameter": 1.8, "slope_cm-1_per_GPa": 0.9, "kinetic_energy_and_motion": "Co 72%, Si 28%"}, {"frequency_cm-1": 138, "symmetry": "Ag", "allowed_in": "Raman", "gruneisen_parameter": 1.2, "slope_cm-1_per_GPa": 0.7, "kinetic_energy_and_motion": "Co 77%, Si 23%"}, {"frequency_cm-1": 146, "symmetry": "Au", "allowed_in": "neither Raman nor infrared", "gruneisen_parameter": 2.1, "slope_cm-1_per_GPa": 1.3, "kinetic_energy_and_motion": "Co 85%, Si 15%"}, {"frequency_cm-1": 173, "symmetry": "Ag", "allowed_in": "Raman", "gruneisen_parameter": 1.31, "slope_cm-1_per_GPa": 1.0, "kinetic_energy_and_motion": "Co 70%, Si 30%"}, {"frequency_cm-1": 175, "symmetry": "B2g", "allowed_in": "Raman", "gruneisen_parameter": 1.29, "slope_cm-1_per_GPa": 1.0, "kinetic_energy_and_motion": "Co 55%, Si 45%"}, {"frequency_cm-1": 183, "symmetry": "B1g", "allowed_in": "Raman", "gruneisen_parameter": 1.93, "slope_cm-1_per_GPa": 1.5, "kinetic_energy_and_motion": "Co 96%"}, {"frequency_cm-1": 183, "symmetry": "B3g", "allowed_in": "Raman", "gruneisen_parameter": 2.27, "slope_cm-1_per_GPa": 1.8, "kinetic_energy_and_motion": "Co 87%"}, {"frequency_cm-1": 189, "symmetry": "B3u", "allowed_in": "infrared", "gruneisen_parameter": 1.54, "slope_cm-1_per_GPa": 1.3, "kinetic_energy_and_motion": "Co 86%"}, {"frequency_cm-1": 202, "symmetry": "Ag", "allowed_in": "Raman", "gruneisen_parameter": 1.73, "slope_cm-1_per_GPa": 1.5, "kinetic_energy_and_motion": "Co 99%"}, {"frequency_cm-1": 209, "symmetry": "B2g", "allowed_in": "Raman", "gruneisen_parameter": 2.18, "slope_cm-1_per_GPa": 2.0, "kinetic_energy_and_motion": "Co 97%"}, {"frequency_cm-1": 217, "symmetry": "B1g", "allowed_in": "Raman", "gruneisen_parameter": 1.37, "slope_cm-1_per_GPa": 1.3, "kinetic_energy_and_motion": "Co 72%, Si 28%"}, {"frequency_cm-1": 221, "symmetry": "B3u", "allowed_in": "infrared", "gruneisen_parameter": 1.76, "slope_cm-1_per_GPa": 1.7, "kinetic_energy_and_motion": "Co 99%"}, {"frequency_cm-1": 223, "symmetry": "Au", "allowed_in": "neither Raman nor infrared", "gruneisen_parameter": 2.17, "slope_cm-1_per_GPa": 2.1, "kinetic_energy_and_motion": "Co 99%"}, {"frequency_cm-1": 223, "symmetry": "B3g", "allowed_in": "Raman", "gruneisen_parameter": 1.98, "slope_cm-1_per_GPa": 1.9, "kinetic_energy_and_motion": "Co 91%"}, {"frequency_cm-1": 243, "symmetry": "Ag", "allowed_in": "Raman", "gruneisen_parameter": 1.38, "slope_cm-1_per_GPa": 1.4, "kinetic_energy_and_motion": "Co 69%, Si 31%"}, {"frequency_cm-1": 247, "symmetry": "B2g", "allowed_in": "Raman", "gruneisen_parameter": 1.81, "slope_cm-1_per_GPa": 1.9, "kinetic_energy_and_motion": "Co 99%"}, {"frequency_cm-1": 248, "symmetry": "B3u", "allowed_in": "infrared", "gruneisen_parameter": 1.83, "slope_cm-1_per_GPa": 2.0, "kinetic_energy_and_motion": "Co 73%, Si 27%"}, {"frequency_cm-1": 262, "symmetry": "B2u", "allowed_in": "infrared", "gruneisen_parameter": 2.1, "slope_cm-1_per_GPa": 2.4, "kinetic_energy_and_motion": "Co 100%"}, {"frequency_cm-1": 276, "symmetry": "B1u", "allowed_in": "infrared", "gruneisen_parameter": 2.05, "slope_cm-1_per_GPa": 2.4, "kinetic_energy_and_motion": "Co 92%"}, {"frequency_cm-1": 286, "symmetry": "B3u", "allowed_in": "infrared", "gruneisen_parameter": 2.2, "slope_cm-1_per_GPa": 2.7, "kinetic_energy_and_motion": "Si 51%, Co 49%; stretches Co–Si"}, {"frequency_cm-1": 292, "symmetry": "B2g", "allowed_in": "Raman", "gruneisen_parameter": 1.96, "slope_cm-1_per_GPa": 2.5, "kinetic_energy_and_motion": "Co 78%, Si 22%"}, {"frequency_cm-1": 293, "symmetry": "B1u", "allowed_in": "infrared", "gruneisen_parameter": 2.0, "slope_cm-1_per_GPa": 2.5, "kinetic_energy_and_motion": "Si 69%, Co 31%; stretches Co–Si"}, {"frequency_cm-1": 302, "symmetry": "B1u", "allowed_in": "infrared", "gruneisen_parameter": 2.38, "slope_cm-1_per_GPa": 3.1, "kinetic_energy_and_motion": "Co 99%"}, {"frequency_cm-1": 323, "symmetry": "Ag", "allowed_in": "Raman", "gruneisen_parameter": 2.3, "slope_cm-1_per_GPa": 3.2, "kinetic_energy_and_motion": "Co 59%, Si 41%; stretches Co–Si"}, {"frequency_cm-1": 326, "symmetry": "B2g", "allowed_in": "Raman", "gruneisen_parameter": 2.21, "slope_cm-1_per_GPa": 3.1, "kinetic_energy_and_motion": "Si 52%, Co 48%; stretches Co–Si"}, {"frequency_cm-1": 375, "symmetry": "B3u", "allowed_in": "infrared", "gruneisen_parameter": 1.8, "slope_cm-1_per_GPa": 2.9, "kinetic_energy_and_motion": "Si 87%; stretches Co–Si"}, {"frequency_cm-1": 379, "symmetry": "B2g", "allowed_in": "Raman", "gruneisen_parameter": 1.74, "slope_cm-1_per_GPa": 2.8, "kinetic_energy_and_motion": "Si 78%, Co 22%; stretches Co–Si"}, {"frequency_cm-1": 385, "symmetry": "B1u", "allowed_in": "infrared", "gruneisen_parameter": 1.82, "slope_cm-1_per_GPa": 3.0, "kinetic_energy_and_motion": "Si 74%, Co 26%; stretches Co–Si"}, {"frequency_cm-1": 392, "symmetry": "Ag", "allowed_in": "Raman", "gruneisen_parameter": 1.56, "slope_cm-1_per_GPa": 2.6, "kinetic_energy_and_motion": "Si 75%, Co 25%; stretches Co–Si"}, {"frequency_cm-1": 410, "symmetry": "Au", "allowed_in": "neither Raman nor infrared", "gruneisen_parameter": 1.49, "slope_cm-1_per_GPa": 2.6, "kinetic_energy_and_motion": "Si 83%, Co 17%; stretches Co–Si"}, {"frequency_cm-1": 412, "symmetry": "B2u", "allowed_in": "infrared", "gruneisen_parameter": 1.49, "slope_cm-1_per_GPa": 2.6, "kinetic_energy_and_motion": "Si 80%, Co 20%; stretches Co–Si"}, {"frequency_cm-1": 421, "symmetry": "B3g", "allowed_in": "Raman", "gruneisen_parameter": 1.5, "slope_cm-1_per_GPa": 2.7, "kinetic_energy_and_motion": "Si 78%, Co 22%; stretches Co–Si"}, {"frequency_cm-1": 425, "symmetry": "B1g", "allowed_in": "Raman", "gruneisen_parameter": 1.67, "slope_cm-1_per_GPa": 3.1, "kinetic_energy_and_motion": "Si 68%, Co 32%; stretches Co–Si"}], "bulk_modulus_GPa": 232, "percent_change_of_axes_for_1_percent_of_volume": {"a": 0.44, "b": 0.27, "c": 0.29}}, "structure": {"cell": {"a": 4.853, "b": 3.705, "c": 6.966}, "sites": [["Co", "4c", 0.0353, 0.25, 0.2211], ["Co", "4c", 0.1726, 0.25, 0.5633], ["Si", "4c", 0.201, 0.25, 0.8961]], "relaxed_in": "r²SCAN", "starting_structure": "a measured one from the Crystallography Open Database"}, "ground_state": {"method": "r²SCAN", "program": "dft", "energy_above_hull_meV_per_atom": 4, "magnetic_order": "ferromagnetic"}, "notes_on_the_results": {"notes": ["If it's really a metal, free electrons largely hide the infrared lines.", "A separate calculation of its harmonic spectrum, by frozen waves, found no imaginary mode at its own wavevectors.", "The remaining notes are on the crystal's structure and ground state.", "Learned potentials relaxed some other structures of this formula and put them higher, and DFT didn't calculate them, so one may still be lower."]}, "run_times": {"this_property": ["r²SCAN relaxation in a fixed cell, 8 runs (12 atoms, 700 k-points, spin-polarised): from 26 s (2 steps) to 46 s (4 steps) on 16 vCPUs (AMD EPYC), summing to 4.7 min.", "r²SCAN finite-difference Γ-point phonons with their ground state, 3 runs (12 atoms, 700 k-points, spin-polarised): 16 to 18 min each on 16 vCPUs (AMD EPYC), summing to 51 min.", "Together these used 15 vCPU-hours."]}}